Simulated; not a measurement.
{"formula": "PdPTe", "space_group": "Pbcn", "property": "refractive index and optical absorption", "method": {"name": "r²SCAN+rVV10 by independent particles, moved to HSE06's gap, without excitons, local fields, phonons or spin–orbit coupling", "program": "dft", "known_error": "In our tests on 54 crystals with direct gaps over 1.2 eV, it missed the refractive index measured below the gap by 3% on average, while Abbe numbers were about a quarter too high, and absorption near the edge was often only half the measured."}, "notes": ["Local fields would lower the index and the absorption most for light polarised perpendicular to its layers. In our tests on four layered semiconductors, that index less the one within the layers was 0.2 to 0.6 too high, so a large birefringence may be half the real one, and a small one many times too small or of the wrong sign. If p, d or f levels of Te form a band edge, spin–orbit coupling mixes them, which can brighten a weak or forbidden transition, though not one that parity forbids, and can shrink the spread between polarisations.", "The onsets share the error of HSE06's gap. In our tests on nine compounds of Pd, Pt or Ir without moments, none an oxide, fluoride or chloride, HSE06 missed the measured gap by 0.3 eV on average, either way.", "The remaining notes are on the crystal's structure and ground state.", "Without spin–orbit coupling, a narrow gap in r²SCAN+rVV10 of a compound of Sb, Te, Hg or Tl can be too wide as well as too narrow."], "caution": "The crystal's structure or ground state is in some doubt; see the notes after the results.", "values": {"refractive_index_at_long_wavelengths": 3.95, "electronic_permittivity": 15.6, "refractive_index_at_589_nm": 4.92, "refractive_index_at_589_nm_by_polarisation": {"along a": 3.58, "along b": 5.75, "along c": 5.24}, "birefringence_at_long_wavelengths": 0.563, "birefringence_at_589_nm": 2.168, "abbe_number": null, "onset_of_direct_absorption_at_1_per_μm_eV": 1.28, "onset_above_band_gap_eV": 0.36, "onset_of_direct_absorption_at_10_per_μm_eV": 1.66, "direct_absorption_at_589_nm_per_μm": 43, "efficiency_of_an_ideal_solar_cell_0.5_μm_thick_by_direct_absorption_percent": 24.0}, "structure": {"cell": {"a": 14.175, "b": 6.101, "c": 6.16}, "sites": [["Pd", "8d", 0.1042, 0.2317, 0.1441], ["P", "8d", 0.0753, 0.1144, 0.7884], ["Te", "8d", 0.1563, 0.3698, 0.5266]], "relaxed_in": "r²SCAN+rVV10", "starting_structure": "a guess, made by putting other elements into another crystal's structure, and relaxing or resizing it with learned potentials"}, "ground_state": {"method": "r²SCAN+rVV10", "program": "dft", "energy_above_hull_meV_per_atom": 87, "magnetic_order": "none"}, "notes_on_the_results": {"notes": ["Every transition is moved up by 0.42 eV, which makes the least direct gap 0.92 eV, as in HSE06. That is also its band gap, to within 0.02 eV.", "The transition across r²SCAN+rVV10's least direct gap, at Γ, is forbidden or nearly so: its Kane energy 2|p|²/m is under 0.01 eV. The first transition at that point whose mean Kane energy is 1 eV or more lies 0.90 eV higher.", "Direct absorption that is under 1 per μm, but can still matter in a thick piece, begins at the least direct gap of 0.92 eV.", "Some polarisation reaches 1 per μm at 0.98 eV, and each has done so by 1.27 eV. But they don't all reach it at once until 1.47 eV. By axis, it is first reached at 0.98 eV along a, 1.27 eV along b and 1.27 eV along c.", "Up to 8 eV, the mean ε₂, smoothed by 0.1 eV, has peaks of 19 at 2.1 eV and 19 at 3.0 eV.", "Light of 589 nm lies above the direct gap, so the index there is the real part of a complex one, which we haven't tested and which can change fast with the wavelength. The mean index doesn't rise from 656 nm to 486, where it is 5.24 and 4.18, so it has no Abbe number.", "Sunlight (AM1.5G) offers 52.1 mA/cm² above the band gap of 0.91 eV, of which a film 500 nm thick on a mirror, with no reflection at its front, absorbs 42.0. With only the radiative loss of a perfect absorber with that gap, a film's efficiency would be 24.0%.", "The remaining notes are on the crystal's structure and ground state.", "Learned potentials relaxed some other structures of this formula and put them higher, and DFT didn't calculate them, so one may still be lower."]}, "run_times": {"this_property": ["HSE06 single point with band energies (24 atoms, 36 k-points, bands at 8 k-points): 60 s on 32 vCPUs (Intel Xeon).", "HSE06 single point (24 atoms, 36 k-points): 73 s on 32 vCPUs (Intel Xeon).", "r²SCAN+rVV10 single point with independent-particle optics (24 atoms, 64 k-points, 296 bands, k·p interpolation between the k-points): 57 s on 16 vCPUs (Intel Xeon).", "r²SCAN+rVV10 single point with independent-particle optics (24 atoms, 64 k-points, 1 k-point for the optics, 70 empty bands): 26 s on 16 vCPUs (Intel Xeon).", "Together these used 93 vCPU-minutes."]}}